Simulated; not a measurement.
{"formula": "K5PPo", "space_group": "P4/mmm", "property": "refractive index and optical absorption", "method": {"name": "r²SCAN+rVV10 by independent particles, moved to HSE06's gap, without excitons, local fields, phonons or spin–orbit coupling", "program": "dft", "known_error": "In our tests on 54 crystals with direct gaps over 1.2 eV, it missed the refractive index measured below the gap by 3% on average, while Abbe numbers were about a quarter too high, and absorption near the edge was often only half the measured."}, "notes": ["If p, d or f levels of Po form a band edge, spin–orbit coupling mixes them, which can brighten a weak or forbidden transition, though not one that parity forbids, and can shrink the spread between polarisations.", "The remaining notes are on the crystal's structure and ground state.", "Nearly all the compounds of Po from which the hull is built are copies of like elements' compounds, so a missing competing phase is likelier than usual.", "Without spin–orbit coupling, the gap in r²SCAN+rVV10 of a compound of Pb, Bi or Po can be far wider than the real one, as it is in PbTe and Bi₂Te₃."], "caution": "Some of these results are doubtful; see the notes after them.", "values": {"refractive_index_at_long_wavelengths": 2.32, "electronic_permittivity": 5.37, "refractive_index_at_589_nm": 2.6, "refractive_index_at_589_nm_by_polarisation": {"across c": 2.54, "along c": 2.72}, "birefringence_at_long_wavelengths": 0.031, "birefringence_at_589_nm": 0.175, "abbe_number": null, "onset_of_direct_absorption_at_1_per_μm_eV": 0.93, "onset_above_band_gap_eV": 0.14, "onset_of_direct_absorption_at_10_per_μm_eV": 2.27, "direct_absorption_at_589_nm_per_μm": 8.2, "efficiency_of_an_ideal_solar_cell_0.5_μm_thick_by_direct_absorption_percent": 22.0}, "structure": {"cell": {"a": 5.548, "c": 8.527}, "sites": [["K", "1a", 0, 0, 0], ["K", "4i", 0, 0.5, 0.3014], ["P", "1b", 0, 0, 0.5], ["Po", "1c", 0.5, 0.5, 0]], "relaxed_in": "r²SCAN+rVV10", "starting_structure": "a guess, made by putting other elements into another crystal's structure, with its cell estimated from like compounds, by learned potentials and a fit to DFT's volumes"}, "ground_state": {"method": "r²SCAN+rVV10", "program": "dft", "energy_above_hull_meV_per_atom": 0, "magnetic_order": "none"}, "notes_on_the_results": {"notes": ["Every transition is moved up by 0.24 eV, which makes the least direct gap 0.86 eV, as in HSE06. The band gap in HSE06 is 0.79 eV, and without phonons nothing is absorbed between the two.", "The transition across r²SCAN+rVV10's least direct gap, at Γ, is weak: its Kane energy 2|p|²/m is 0.99 eV, as a mean over polarisations (1.5 across c and 0.00 along c). That is summed over the 2 transitions within about 0.03 eV of the lowest. The first transition at that point whose mean Kane energy is 1 eV or more lies 0.58 eV higher.", "Some polarisation reaches 1 per μm at 0.89 eV, and at 1.44 eV all of them do, a spread of 0.55 eV. By axis, it is first reached at 0.89 eV across c and 1.44 eV along c.", "Up to 8 eV, the mean ε₂, smoothed by 0.1 eV, has peaks of 5.5 at 2.8 eV, 6.8 at 4.4 eV and 4.8 at 5.8 eV.", "Light of 589 nm lies above the direct gap, so the index there is the real part of a complex one, which we haven't tested and which can change fast with the wavelength. The mean index rises by 0.2931 from 656 to 486 nm, for an Abbe number of 5.5, which doesn't count, since the crystal absorbs at or near those wavelengths.", "Sunlight (AM1.5G) offers 55.3 mA/cm² above the band gap of 0.79 eV, of which a film 500 nm thick on a mirror, with no reflection at its front, absorbs 47.6 by direct transitions. With only the radiative loss of a perfect absorber with that gap, a film's efficiency would be 22.0%.", "The onsets share the error of HSE06's gap. In our tests on 27 semiconductors to which it gave under 1 eV, HSE06 missed the measured gap by 0.2 eV on average."]}, "run_times": {"this_property": ["HSE06 single point with band energies (7 atoms, 64 k-points, bands at 1 k-point): 20 s on 16 vCPUs (Intel Xeon).", "r²SCAN+rVV10 single point with independent-particle optics, 2 runs (7 atoms, 128 k-points): 31 s (1 k-point for the optics, 13 empty bands) and 2.1 min (45 empty bands, k·p interpolation between the k-points) on 4 vCPUs (Intel Xeon).", "Together these used 16 vCPU-minutes."]}}